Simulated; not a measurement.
{"material": "amorphous SiO₂/largely crystalline HfO₂ with an oxide layer of 50% Nb and 50% Zr, at 10.9×10¹⁴ cations/cm²", "family": "thinner and thicker dipole layers between amorphous silica and largely crystalline hafnia", "design": {"dopant": "Zr", "codopant": "Nb", "share": 50, "cations": 12}, "added_cations_1e14_per_cm2": {"Nb": 5.44, "Zr": 5.44}, "method": "Learned potentials made this structure. NEP89 quenched the two films, and PET-MAD relaxed them, and then, with every mass set to 25 u, melted the middle of the stack at 5000 K, held it at 3200 K for 4.5 ps, cooled it to 1400 K in 9 ps and then to 100 K, and relaxed it. r²SCAN at 500 eV (PAW, Γ point, dipole correction) then relaxed it for up to 12 steps, towards 0.12 eV/Å. Atoms tagged 0 stayed where the potentials put them, and those tagged 2 moved as one body. The undoped stacks' and crystalline oxides' values were calculated beforehand in the DFT code, with the same PAW files. A threshold shift is the vacuum step of a blank, which is the same stack with a layer of HfO₂, less this stack's. The blank's layer has as many cations as this one. What HSE06 adds to the blank is taken from a blank with eight. No cell was tested for whether bonds still join the silica to the hafnia.", "check_against_measurements": "At this dose the method failed its check. With La, Al and Y, mean shifts from the blank were 0.37 V off, where predicting no shift gives 0.29, though the three came out in the measured order. From the stack with no layer, which wasn't the check's zero, they were 0.20 V off. The measured values were interpolated or scaled from other doses, and the other elements and quantities are unchecked at this one. No measured shift was compared for Nb. No measured shift was compared for Zr.", "limits": "There is no silicon channel, gate metal or fixed charge, and the layer was put at the interface by hand. The potentials have no explicit long-range electrostatics. PET-MAD's energies favour large dipoles more than r²SCAN's do, so it probably exaggerates differences between layers. The slab's free faces can set its gap. The melt's height is fixed by an assumed volume for each oxide, which the added thickness mostly repeats.", "note": "This is one small glass. Its step scatters from glass to glass by 0.6 to 1.2 V, depending on the layer, so only the mean of many is a prediction. A state's shares are as the DFT code divides it among the atoms, and another division would give other shares.", "zero_of_the_shifts": "The blank only adds HfO₂ to HfO₂, which should shift nothing, yet its vacuum step lies 0.41 ± 0.05 V from that of the stack with no layer, for an unknown cause. So the zero of these shifts is unsure by about that much, and those from the blank were mostly more negative than the measured ones. This layer's mean shift is negative from the blank and positive from the stack with no layer, so the calculation doesn't show which way it moves a threshold.", "threshold_shift_of_all_cells_V": {"mean": -0.252, "standard_error": 0.07, "cells": 127, "mean_from_the_stack_with_no_layer": 0.148}, "r2SCAN": {"vacuum_step_hafnia_less_silica_eV": -1.895, "slab_gap_eV": 3.323, "highest_filled_state_shares": {"O": 0.95, "Si": 0.0, "Hf": 0.05, "Zr": 0.0, "Nb": 0.0}, "lowest_empty_state_shares": {"O": 0.33, "Si": 0.0, "Hf": 0.02, "Zr": 0.02, "Nb": 0.62}, "threshold_shift_V": 0.152, "largest_force_left_eV_per_angstrom": 0.111, "dopants": {"Nb": {"effective_coordination_number": 4.8, "oxygen_bond_angstrom": 1.925, "share_of_its_oxygens_on_Si": 0.08, "share_of_its_oxygens_on_Hf": 0.46}, "Zr": {"effective_coordination_number": 5.28, "oxygen_bond_angstrom": 2.066, "share_of_its_oxygens_on_Si": 0.32, "share_of_its_oxygens_on_Hf": 0.32}}, "Si_O_Si_bridges": 43, "oxygens_on_one_Si": 10, "O_O_bonds": 0}, "structure_from_the_learned_potentials": {"cell_angstrom": [10.5, 10.5, 31.0], "elements": "O O O O Si O O Si Si Si O O Si O O O O Si Si O O O O O Si Si O Si O O O O O Si Si Si O Si Si Si Si O O O O O O Si O O O O O O O O O O Si Si Si O O Si O O Si O O O Si O O O O O Hf O O Hf O O O O Hf O O O O O O O Hf O Hf O Hf O O Hf O O Hf Hf Hf Hf O Hf Hf O O Hf O O Hf O O O O O O Hf Hf O Hf O O O O O Hf Hf Hf O O Hf O Hf O O Hf O O O Zr O Nb O O Nb Zr Nb O O O O O Zr O O O O O O O O Zr O O Nb Nb Nb O O O Zr O O O O O O Zr", "tags": "101101000001100010010001011001010111111110001101100101011110111010010001211112222122122111112211122211121112211212122121211121121212222212211222111111111111111111111111111111111111111", "positions_angstrom": [[2.138, 9.099, 9.96], [8.428, 9.501, 7.469], [0.897, 2.222, 9.821], [3.839, 4.315, 18.603], [6.46, 1.243, 5.993], [6.564, 6.715, 11.467], [7.334, 5.438, 5.71], [0.918, 10.482, 6.507], [5.293, 10.36, 8.238], [8.407, 6.592, 6.168], [3.147, 2.494, 6.076], [9.24, 1.545, 11.507], [7.036, 8.294, 11.438], [2.041, 4.934, 6.046], [6.105, 4.55, 7.96], [6.341, 0.931, 7.585], [5.268, 0.1, 9.845], [0.314, 2.493, 8.32], [7.405, 8.448, 8.165], [7.984, 2.349, 13.649], [0.814, 1.424, 7.23], [8.409, 8.034, 5.338], [5.873, 8.886, 7.776], [4.862, 5.049, 10.285], [0.693, 5.272, 6.914], [3.75, 1.931, 13.289], [4.108, 1.535, 11.768], [3.574, 0.929, 6.121], [9.287, 2.164, 8.713], [5.05, 2.626, 9.529], [3.861, 0.274, 7.597], [3.869, 0.554, 14.168], [2.281, 0.068, 5.609], [0.668, 9.231, 9.272], [2.653, 8.019, 11.058], [9.686, 4.893, 11.778], [4.613, 5.572, 12.839], [0.569, 6.477, 9.661], [9.942, 1.418, 10.093], [3.785, 5.79, 14.237], [1.351, 3.889, 13.652], [7.872, 6.982, 7.66], [10.147, 10.115, 5.558], [5.003, 0.852, 5.323], [2.77, 0.999, 18.238], [10.305, 7.891, 9.521], [0.218, 3.897, 7.579], [5.284, 1.517, 10.653], [0.497, 4.064, 12.286], [9.927, 5.966, 6.143], [1.153, 6.205, 8.141], [5.815, 9.077, 12.282], [7.592, 0.254, 5.332], [2.691, 8.783, 12.48], [3.555, 4.084, 8.086], [6.67, 1.841, 11.407], [1.718, 6.692, 10.807], [5.899, 1.46, 15.849], [8.008, 2.446, 12.051], [6.264, 4.364, 6.328], [5.045, 6.183, 11.394], [10.241, 10.365, 9.905], [10.031, 5.404, 10.267], [4.898, 4.13, 9.0], [8.288, 8.456, 12.454], [6.743, 2.852, 5.878], [3.355, 4.049, 6.461], [8.356, 3.962, 11.603], [0.94, 9.397, 7.711], [4.732, 4.597, 5.772], [8.635, 9.6, 5.86], [7.382, 8.587, 9.839], [4.553, 9.529, 23.862], [5.615, 9.761, 20.452], [6.906, 6.163, 17.54], [3.323, 4.582, 21.958], [7.414, 2.59, 21.398], [7.322, 0.783, 25.621], [2.024, 9.527, 23.656], [0.782, 2.529, 25.244], [7.321, 7.785, 25.633], [0.435, 5.975, 19.878], [7.321, 4.278, 25.628], [4.878, 4.283, 25.67], [4.14, 0.704, 19.903], [4.878, 7.777, 25.673], [4.557, 2.531, 23.857], [8.516, 7.749, 22.011], [8.946, 9.422, 20.164], [8.564, 4.425, 21.999], [0.817, 4.243, 21.574], [2.986, 6.523, 19.747], [6.026, 2.53, 25.25], [9.8, 9.529, 23.865], [4.6, 7.824, 20.312], [1.612, 4.799, 17.398], [4.614, 4.035, 20.55], [4.88, 0.782, 25.673], [7.273, 6.038, 23.672], [6.025, 9.529, 25.254], [7.675, 3.838, 19.621], [3.243, 7.737, 22.002], [9.745, 0.866, 19.605], [0.776, 6.03, 25.246], [1.427, 2.334, 21.545], [1.991, 9.47, 21.591], [5.483, 2.136, 20.593], [3.438, 7.779, 24.141], [6.021, 6.03, 25.254], [3.091, 0.743, 21.976], [3.581, 2.604, 16.39], [8.686, 7.781, 24.155], [10.09, 1.096, 15.18], [7.271, 9.531, 23.668], [7.031, 5.946, 21.589], [4.555, 6.032, 23.854], [10.134, 4.283, 25.675], [4.809, 7.659, 18.071], [2.075, 7.783, 25.62], [7.982, 0.728, 22.106], [9.802, 6.033, 23.86], [1.883, 6.047, 21.423], [7.295, 9.426, 21.544], [6.024, 7.742, 21.781], [3.441, 4.281, 24.138], [9.998, 8.795, 15.068], [1.815, 7.269, 17.123], [2.028, 2.532, 23.656], [7.766, 1.185, 19.5], [2.075, 4.276, 25.613], [6.978, 1.109, 17.668], [3.443, 0.78, 24.139], [8.689, 4.282, 24.153], [10.135, 0.781, 25.673], [9.804, 2.533, 23.861], [0.78, 9.527, 25.246], [7.204, 4.122, 15.691], [8.692, 0.781, 24.15], [2.075, 0.778, 25.61], [6.092, 4.164, 21.93], [9.712, 4.288, 20.137], [2.025, 6.036, 23.66], [10.132, 7.778, 25.677], [7.277, 2.535, 23.667], [2.338, 2.999, 18.175], [0.518, 2.698, 19.174], [7.525, 4.471, 17.734], [4.152, 7.433, 10.869], [5.128, 0.454, 18.138], [6.238, 8.173, 16.722], [4.317, 9.086, 13.592], [9.662, 7.604, 20.18], [8.414, 6.208, 20.069], [5.002, 9.277, 15.778], [7.102, 7.529, 15.187], [0.283, 3.699, 14.855], [9.837, 7.689, 18.284], [3.872, 0.551, 16.473], [4.825, 3.005, 13.921], [9.556, 2.398, 21.019], [3.832, 7.365, 14.504], [8.483, 2.368, 17.085], [2.938, 2.589, 20.22], [2.089, 10.16, 15.946], [9.448, 4.766, 17.996], [10.245, 0.058, 17.831], [9.053, 2.839, 15.21], [2.309, 5.153, 14.012], [3.134, 9.382, 19.986], [0.201, 6.248, 17.278], [0.258, 10.16, 16.067], [5.396, 3.303, 15.715], [7.299, 9.534, 17.324], [9.835, 6.276, 15.717], [0.681, 7.896, 21.413], [3.339, 6.133, 17.727], [6.032, 3.175, 17.719], [4.374, 5.165, 15.69], [5.481, 5.898, 20.195], [2.279, 2.566, 13.44], [0.684, 0.437, 21.032], [9.384, 5.975, 12.928], [8.836, 7.464, 14.108]]}, "structure_after_r2SCAN": {"cell_angstrom": [10.5, 10.5, 31.0], "elements": "O O O O Si O O Si Si Si O O Si O O O O Si Si O O O O O Si Si O Si O O O O O Si Si Si O Si Si Si Si O O O O O O Si O O O O O O O O O O Si Si Si O O Si O O Si O O O Si O O O O O Hf O O Hf O O O O Hf O O O O O O O Hf O Hf O Hf O O Hf O O Hf Hf Hf Hf O Hf Hf O O Hf O O Hf O O O O O O Hf Hf O Hf O O O O O Hf Hf Hf O O Hf O Hf O O Hf O O O Zr O Nb O O Nb Zr Nb O O O O O Zr O O O O O O O O Zr O O Nb Nb Nb O O O Zr O O O O O O Zr", "tags": "101101000001100010010001011001010111111110001101100101011110111010010001211112222122122111112211122211121112211212122121211121121212222212211222111111111111111111111111111111111111111", "positions_angstrom": [[2.108, 9.077, 9.965], [8.428, 9.501, 7.469], [0.892, 2.208, 9.822], [3.862, 4.352, 18.315], [6.46, 1.243, 5.993], [6.596, 6.742, 11.338], [7.334, 5.438, 5.71], [0.918, 10.482, 6.507], [5.293, 10.36, 8.238], [8.407, 6.592, 6.168], [3.147, 2.494, 6.076], [9.213, 1.522, 11.474], [7.02, 8.333, 11.373], [2.041, 4.934, 6.046], [6.105, 4.55, 7.96], [6.341, 0.931, 7.585], [5.274, 0.075, 9.84], [0.314, 2.493, 8.32], [7.405, 8.448, 8.165], [8.008, 2.345, 13.603], [0.814, 1.424, 7.23], [8.409, 8.034, 5.338], [5.873, 8.886, 7.776], [4.863, 4.979, 10.333], [0.693, 5.272, 6.914], [3.733, 1.969, 13.129], [4.025, 1.568, 11.605], [3.574, 0.929, 6.121], [9.287, 2.164, 8.713], [5.11, 2.611, 9.454], [3.861, 0.274, 7.597], [3.87, 0.594, 13.996], [2.281, 0.068, 5.609], [0.647, 9.214, 9.264], [2.651, 7.956, 10.994], [9.626, 4.874, 11.668], [4.678, 5.757, 12.806], [0.549, 6.457, 9.638], [9.938, 1.403, 10.073], [3.785, 5.858, 14.156], [1.365, 3.948, 13.549], [7.872, 6.982, 7.66], [10.147, 10.115, 5.558], [5.003, 0.852, 5.323], [2.763, 1.033, 17.981], [10.286, 7.872, 9.52], [0.218, 3.897, 7.579], [5.278, 1.514, 10.59], [0.418, 4.061, 12.243], [9.927, 5.966, 6.143], [1.153, 6.205, 8.141], [5.761, 9.036, 12.23], [7.592, 0.254, 5.332], [2.708, 8.622, 12.462], [3.555, 4.084, 8.086], [6.622, 1.8, 11.426], [1.694, 6.642, 10.788], [5.931, 1.47, 15.619], [7.981, 2.421, 12.003], [6.264, 4.364, 6.328], [5.072, 6.23, 11.302], [10.231, 10.349, 9.9], [10.012, 5.343, 10.16], [4.898, 4.13, 9.0], [8.276, 8.567, 12.354], [6.743, 2.852, 5.878], [3.355, 4.049, 6.461], [8.301, 3.934, 11.522], [0.94, 9.397, 7.711], [4.732, 4.597, 5.772], [8.635, 9.6, 5.86], [7.397, 8.65, 9.808], [4.556, 9.54, 23.549], [5.602, 9.794, 20.208], [6.889, 6.228, 17.307], [3.34, 4.606, 21.654], [7.424, 2.591, 21.101], [7.325, 0.794, 25.308], [2.027, 9.538, 23.343], [0.785, 2.54, 24.931], [7.324, 7.796, 25.32], [0.438, 5.997, 19.555], [7.324, 4.289, 25.315], [4.881, 4.294, 25.357], [4.119, 0.73, 19.645], [4.881, 7.788, 25.36], [4.56, 2.542, 23.544], [8.539, 7.761, 21.696], [8.964, 9.436, 19.869], [8.581, 4.438, 21.695], [0.83, 4.274, 21.265], [2.998, 6.544, 19.458], [6.03, 2.541, 24.937], [9.803, 9.54, 23.552], [4.612, 7.849, 20.034], [1.643, 4.864, 17.168], [4.626, 4.05, 20.25], [4.883, 0.793, 25.36], [7.276, 6.049, 23.36], [6.028, 9.54, 24.941], [7.701, 3.834, 19.353], [3.255, 7.756, 21.703], [9.756, 0.885, 19.313], [0.779, 6.041, 24.933], [1.41, 2.361, 21.231], [1.991, 9.481, 21.283], [5.491, 2.152, 20.297], [3.442, 7.79, 23.828], [6.024, 6.041, 24.941], [3.093, 0.751, 21.669], [3.625, 2.622, 16.145], [8.689, 7.792, 23.842], [10.301, 1.155, 14.997], [7.274, 9.542, 23.356], [7.041, 5.947, 21.282], [4.559, 6.043, 23.541], [10.137, 4.294, 25.362], [4.821, 7.709, 17.837], [2.078, 7.794, 25.307], [8.031, 0.736, 21.809], [9.805, 6.044, 23.548], [1.902, 6.063, 21.109], [7.313, 9.456, 21.229], [6.063, 7.757, 21.466], [3.445, 4.292, 23.825], [10.024, 8.855, 14.855], [1.802, 7.335, 16.9], [2.031, 2.543, 23.343], [7.764, 1.175, 19.271], [2.078, 4.288, 25.3], [6.981, 1.105, 17.445], [3.446, 0.791, 23.826], [8.692, 4.293, 23.84], [10.138, 0.792, 25.36], [9.807, 2.544, 23.548], [0.783, 9.538, 24.932], [7.262, 4.156, 15.502], [8.695, 0.792, 23.837], [2.078, 0.789, 25.296], [6.105, 4.17, 21.632], [9.737, 4.298, 19.832], [2.029, 6.047, 23.347], [10.136, 7.789, 25.364], [7.28, 2.546, 23.354], [2.364, 3.048, 17.882], [0.531, 2.73, 18.887], [7.517, 4.537, 17.503], [4.149, 7.413, 10.684], [5.14, 0.46, 17.91], [6.273, 8.194, 16.514], [4.294, 9.08, 13.558], [9.658, 7.611, 19.893], [8.414, 6.211, 19.757], [5.066, 9.358, 15.6], [7.091, 7.555, 14.967], [0.391, 3.769, 14.822], [9.81, 7.711, 17.995], [3.887, 0.575, 16.263], [4.852, 3.034, 13.696], [9.599, 2.412, 20.741], [3.814, 7.39, 14.628], [8.537, 2.294, 16.896], [2.942, 2.624, 19.931], [2.208, 10.037, 15.706], [9.44, 4.771, 17.684], [10.342, 0.04, 17.594], [9.176, 2.832, 15.091], [2.329, 5.23, 13.826], [3.136, 9.393, 19.685], [0.221, 6.287, 17.027], [0.378, 10.149, 15.847], [5.468, 3.304, 15.476], [7.349, 9.55, 17.105], [9.864, 6.316, 15.461], [0.696, 7.905, 21.1], [3.36, 6.185, 17.434], [6.057, 3.199, 17.48], [4.398, 5.135, 15.538], [5.493, 5.909, 19.905], [2.284, 2.629, 13.313], [0.702, 0.442, 20.709], [9.319, 6.028, 12.728], [8.848, 7.51, 13.932]]}, "run_times": ["melt and quench of 2 cells with the learned potential PET-MAD, 64 runs (183 atoms): 2,606 to 5,944 s each on 4 vCPUs (AMD EPYC, Intel Xeon).", "r²SCAN relaxation, 127 runs (183 atoms): 111 to 763 s each on 16 vCPUs (AMD EPYC, Intel Xeon).", "HSE06 single point, 4 runs (183 atoms): 611 to 882 s each on 16 vCPUs (AMD EPYC, Intel Xeon)."]}